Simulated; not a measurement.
{"what": "Modifying a surface, as before an etch: added S, on bare Cu(111)", "coverage": "1 S atom in the cell, which is 1.5 per nm², or 1/12 for each (1×1) cell of the unreconstructed face", "series": "The coverage changes, through 1, 3, 4, 6, 9 and 12 in the cell.", "method": "Plane-wave PAW DFT in our DFT code, with a smooth cutoff centred on 570 eV, a shifted 4×4 mesh, a dipole correction, and Gaussian smearing of 0.2 eV, extrapolated to zero. Slabs and gases were relaxed in r²SCAN+rVV10. RPBE and rev-vdW-DF2 are single points on the r²SCAN+rVV10 structures and lattice, and of those only rev-vdW-DF2 has dispersion. The cell keeps the untreated lattice, so a modified layer can be strained. Energies have no zero-point, thermal or spin–orbit terms, and none is a barrier. Each slab's energy had a search for lower electronic states, spin-polarised ones included. Each gas is the lowest of a few shapes, in each functional's own lowest spin, which needn't be the measured ground state.", "starting_surface": "Cu₆₀, over 65.9 Å². The slab was cut from the bulk crystal, with 5 atomic layers. The lowest 2 are held at the bulk's places.", "search": "Basin hopping with short anneals, on the learned potentials PET-MAD-XS and PET-MAD-S (1.6), which have no spin, tried 6,659 structures, with the added atoms on the surface, in its bonds and beneath it. The lowest structures with other added elements were also tried here, first on a learned potential. The surface's own atoms could move, but none was added or lost. A structure didn't count if a molecule had come off, if two like added atoms had bonded, if one lay among the held atoms, or if it stood over 6 Å above the starting top. DFT calculated 4 of them and relaxed 3, with PET-MAD-S choosing the optimiser's steps. DFT ranked them without spin, apart from the few that had a search for lower states. The lowest in this cell needn't be the real surface's form, nor one that it can reach.", "known_errors": "This kind's check against measurements passed for structures, and missed for energies and levels. In r²SCAN+rVV10, 25 bond lengths of adatoms on metals, Si and Ge were off by a mean 1.3% (0.03 Å), and the commonest site was right in all 30 layers, though for I on Ni(100) the lowest structure was a rebuilt one, and not the measured overlayer. It overbound H, O, Cl and I on metals by a mean 12% of the bond to the free atom (0.41 eV in 14 cases, against a mark of 8%), and by 28% in the four with a halogen. On those 14, rev-vdW-DF2 erred by 12% and RPBE by 5%. They take the lowest calculated coverage, which can be below the measured one. In r²SCAN+rVV10, eight changes of a work function, ionisation energy or electron affinity were off by a mean 38% (0.51 eV, against a mark of 25%), and 11 of 12 measured signs were right. The largest error was 87% (2.6 eV), for O on diamond, where the search found a rebuilt layer that the real surface needn't have. Against nine measured enthalpies of reactions among main-group gases, the bare electronic energies were off by a mean 2% (0.16 eV) in r²SCAN+rVV10, 8% in RPBE, 5% in rev-vdW-DF2 and 2% in HSE06. Against four of tungsten's fluorides, which also lack spin–orbit coupling, r²SCAN+rVV10 overbound by a mean 7% (0.9 eV). Removal energies haven't been checked against measurements, and aren't etch rates. They can jump by several eV between coverages, with how well the hole heals. Of about 1,600 whose remaining atoms another calculation also reached, a fifth were over 10% lower with the rest in its lowest known form. RPBE's removal energies can be far below the others'. In one test each on Si, TiN and HfO₂, relaxing the slabs in RPBE at its own volume raised them by 1, 5 and 19% (up to 0.65 eV), which closed under a fifth of that difference. A second search, twice as hard and from another seed, ended over 0.05 eV a cell above or below the first in 3 of 78 plain overlayers, and in 33 of 76 rebuilt layers. Those 33 differed by a median 3% of the mean reaction energy (0.04 eV), and four by over 10%. On the same structures and one k-point, VASP differed from our DFT code by a mean 0.7% in both 173 reaction energies (0.01 eV) and 100 removal energies (0.03 eV).", "lowest_structure_in_r²SCAN+rVV10": "The added atoms lie on the surface, and break none of its back bonds.", "reaction_energies_eV (negative is downhill)": [{"reaction": "1/2 S₂(g) → S(surface)", "mean_from_the_starting_surface": {"r²SCAN+rVV10": -2.29, "RPBE": -1.48, "rev-vdW-DF2": -1.98}, "methods_on_its_sign": "they agree"}, {"reaction": "S(g) → S(surface)", "mean_from_the_starting_surface": {"r²SCAN+rVV10": -4.72, "RPBE": -3.83, "rev-vdW-DF2": -4.44}, "methods_on_its_sign": "they agree"}, {"reaction": "H₂S(g) → S(surface) + H₂(g)", "mean_from_the_starting_surface": {"r²SCAN+rVV10": -1.47, "RPBE": -0.72, "rev-vdW-DF2": -1.21}, "methods_on_its_sign": "they agree"}], "taking_off_an_atom": {"about": "The energy to take one atom of the surface into the gas, alone or with ligands from within 5 Å. PET-MAD-S ranked up to 12 unlike atoms that have enough within that reach, mostly with only their own and the nearest others, and DFT relaxed what the easiest of those left behind. That had no further search, so each value is an upper bound on its reaction's energy in this cell. A lone atom was taken from a modified site. Bonds and moves are net changes, since a like atom can drop into the hole. Only these products were tried.", "from_this_surface": [{"leaves_as": "Cu(g)", "its_unpaired_electrons_in_r²SCAN+rVV10": 1, "energy_eV": {"r²SCAN+rVV10": 4.75, "RPBE": 3.55, "rev-vdW-DF2": 4.09}, "methods_on_the_sign": "they agree", "bonds_cut": {"Cu–Cu": 9, "Cu–S": 1}, "net_bonds_gained_by_the_rest": {"Cu–S": 5}, "atoms_tried": 1, "largest_move_of_the_rest_Å": 2.07}], "from_the_starting_surface": [{"leaves_as": "Cu(g)", "its_unpaired_electrons_in_r²SCAN+rVV10": 1, "energy_eV": {"r²SCAN+rVV10": 5.08, "RPBE": 3.77, "rev-vdW-DF2": 4.41}, "methods_on_the_sign": "they agree", "bonds_cut": {"Cu–Cu": 9}, "atoms_tried": 1, "largest_move_of_the_rest_Å": 0.04}]}, "the_modified_layer": {"about": "All in r²SCAN+rVV10, as means over each group. For the surface's own atoms, two numbers are the values before and after the modification. Bonds are judged by distance. A back bond joins two of the starting surface's atoms, other than H and terminal groups, and counts as broken once it's 25% longer or another atom has gone into it. ICOHP (more negative for a stronger covalent bond, and not a bond energy) and the bond order ICOBI come from our DFT code's own, still provisional projection, and compare only between bonds of the same elements. Bader's charges are left out where their basins are in doubt. Löwdin's depend on the projection, and show only trends.", "added_atoms": [{"atoms": "1 S, bonded to 3 Cu, in an fcc hollow", "height_over_those_Å": 1.59, "Bader_charge_e": -0.63, "Löwdin_charge_e": -0.69, "S–Cu": {"length_Å": 2.206, "ICOHP_eV": -2.35, "ICOBI": 0.35}}], "lowest_and_highest_added_atom_over_the_starting_top_Å": [1.64, 1.64], "mean_distance_to_the_nearest_like_added_atom_Å": {"S": 8.72}, "the_surface's_atoms": [{"atoms": "3 Cu, bonded to 1 S of the added atoms", "rise_Å": 0.06, "Bader_charge_e": [-0.03, 0.14], "change_of_Löwdin_charge_e": 0.2, "back_bonds_an_atom": {"before": 9.0, "kept": 9.0}, "kept_back_bonds": {"to": "Cu", "length_Å": [2.513, 2.549], "ICOHP_eV": [-0.86, -0.75], "ICOBI": [0.123, 0.104]}}], "broken_back_bonds_in_the_cell": 0}, "levels_eV": {"work_function_before_and_after": {"r²SCAN+rVV10": [4.95, 5.23], "RPBE": [4.66, 4.95], "rev-vdW-DF2": [5.06, 5.31]}, "its_change": {"r²SCAN+rVV10": 0.29, "RPBE": 0.29, "rev-vdW-DF2": 0.25}}, "other_structures": {"others_that_r²SCAN+rVV10_relaxed_to_within_0.01_to_0.2_eV_a_cell": 2, "some_with_other_sites_or_bonds (which needn't be the next lowest)": [{"r²SCAN+rVV10_energy_above_this_one_eV_a_cell": 0.05, "added_atoms": "1 S bonded to 3 Cu, in an hcp hollow. Broken bonds of the surface's own: 0."}, {"r²SCAN+rVV10_energy_above_this_one_eV_a_cell": 0.14, "added_atoms": "1 S bonded to 3 Cu. Broken bonds of the surface's own: 12. New ones: 12."}]}, "structure": {"about": "Relaxed in r²SCAN+rVV10, in Cartesian Å, and without its 36 deepest atoms.", "cell": [[8.721, 0.0, 0.0], [-4.36, 7.553, 0.0], [0.0, 0.0, 28.0]], "added": ["S 2.18 3.77 11.84"], "others": ["Cu 1.41 2.44 10.25", "Cu 3.71 3.77 10.25", "Cu 1.41 5.10 10.25", "Cu 3.64 6.30 10.19", "Cu -0.74 3.77 10.19", "Cu 3.64 1.24 10.19", "Cu -2.92 7.52 10.18", "Cu 7.97 1.23 10.18", "Cu -2.88 5.04 10.18", "Cu 5.80 0.02 10.18", "Cu -0.75 6.31 10.18", "Cu 5.84 2.51 10.18", "Cu 0.73 1.26 8.17", "Cu 5.07 3.77 8.17", "Cu 0.73 6.27 8.17", "Cu 2.90 5.02 8.16", "Cu 0.73 3.77 8.16", "Cu 2.90 2.52 8.16", "Cu 2.90 7.53 8.15", "Cu 5.07 6.28 8.15", "Cu -1.45 2.51 8.15", "Cu 2.90 0.00 8.15", "Cu -1.45 5.02 8.15", "Cu 5.07 1.26 8.15"]}, "run_times": ["r²SCAN+rVV10 relaxation of the starting surface in our DFT code, with other functionals' single points (60 atoms): 831 s on 16 vCPUs (AMD EPYC).", "r²SCAN+rVV10 relaxations of a gas in our DFT code, with other functionals' single points, 5 runs (1 to 3 atoms): 29 to 671 s each on 8 vCPUs (AMD EPYC).", "relaxations with the treatment undone, on the learned potential PET-MAD-S (1.6): 22 s on 32 vCPUs (AMD EPYC 9755).", "r²SCAN+rVV10 relaxations of the surfaces that products leave behind, in our DFT code, with other functionals' single points, 2 runs (59 to 60 atoms): 465 to 1,445 s each on 32 vCPUs (AMD EPYC, Intel Xeon).", "basin hopping on the learned potentials PET-MAD-XS and PET-MAD-S (1.6), 2 runs (61 atoms): 401 to 823 s each on 16 vCPUs (AMD EPYC, Intel Xeon).", "r²SCAN+rVV10 relaxations of a coverage's candidates in our DFT code, with other functionals' single points (61 atoms): 1,129 s on 32 vCPUs (AMD EPYC).", "relaxations with a learned potential, and not DFT (61 atoms): 1 s on one shared H100."]}